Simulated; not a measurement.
{"film": "amorphous In–Zn oxide (In:Zn = 1:3)", "defect": "one added H", "method": "Plane-wave PAW DFT in VASP 6.6.1, with the potentials In_d, Ga_d_GW, Zn, O and H, at 450 eV, in a periodic amorphous cell of about 72 metal atoms, made self-consistent at the one k-point (¼, ¼, ¼). Each run begins with a rough one in PBEsol, which in a charged cell gives a BRMIX warning, as it starts from neutral atoms. Every run is a single point at a structure that r²SCAN relaxed in our DFT code, in a cell that a learned potential had quenched. A defect's structure is a minimum from a search about one site. It needn't be the lowest there, nor its charge the stable one. The cell has one defect for about 100 O, and a uniform background cancels any charge. Its O are matched to the perfect film's by the least movement, which also names any vacant site, and a distance from the defect is from the nearest of that site and its H. r²SCAN and LAK are meta-GGAs, and HSE06 is a screened hybrid. A shift is a core electron's binding energy, as XPS sees it, less its element's mean in the perfect cell. An initial-state shift has no hole, and is that of the depth of r²SCAN's 1s level, for the metals too. A shift with the hole comes from the cost in total energy of taking an electron from one atom's O 1s, In 3d, Ga 2p or Zn 2p shell and out of the cell, while the valence electrons relax, without spin, and the atoms and the other core electrons are held. That cost less the 1s level's depth is set against its mean over eight O, or two atoms of that metal, drawn at random from the perfect cell, and the difference is added to the initial-state shift. A defect's cell is aligned with the perfect one on the levels of the half of the atoms that lie furthest from the defect. The atoms described are any hydroxyl's O, the nearest metal to any H on metal and, where electrons are trapped, the nearby metal or pair of metals whose spheres gain most s electrons in r²SCAN. Beside an H, those must also match the metals that hold the electrons in our DFT code. If that leaves no O or no metal, the most changed one is added, which is that within 4 Å whose 1s level the defect moves most, up or down. In, Ga and Zn count as bonded to O within 2.65, 2.35 and 2.5 Å, and to H within 2.45, 2.2 and 2.25, and H to O within 1.3.", "film's_making": "The film is modelled by 7 cubic, periodic and stoichiometric cells of 153 atoms, with no surface and no hydrogen of their own. A learned potential cooled each from a melt, at 30 K/ps from 1,900 to 700 K, at no pressure. Most compositions were cooled more slowly, but those like this one then tend to crystallise. 3 more of this film's cells were dropped for beginning to crystallise. r²SCAN relaxed the cells to zero pressure, though a cube keeps a shear stress of about 1 GPa, and aged them: it put a vacancy (neutral, and +2) or a proton at each O, or a hydride beside each metal atom, relaxed, undid that and relaxed again, and kept any form that was over 0.04 eV lower with no O–O or metal–metal bond. A wider search can still find lower ones. A sputtered or ALD film isn't made so, and its structure may differ.", "known_errors": "An initial-state shift can have the wrong sign beside a defect: in our first 450 or so defects, r²SCAN's hole added 0.4 to 1.0 eV at a hydroxyl, and took 0.3 to 1.0 eV from a metal with trapped electrons, 0.2 ± 0.1 from a hydride's metal and 0.1 ± 0.2 from an O beside a vacancy. Beside a charged defect that was alone, with no free carriers, the shifts would be roughly 0.2 eV higher for each positive charge and lower for each negative one, which can be 100% of them, and that isn't added. The few drawn atoms leave the zero of the shifts with a hole unsure by about 0.04 eV, or 8% of a shift of 0.5 eV. In five defects' cells, a cutoff of 600 eV or four k-points moved r²SCAN's shifts by at most 0.01 eV, or 2% of their mean size. Between gases, such shifts were within about 5% of those of PySCF with all electrons, though each metal had only two or three gases. No larger cell was tried, and no second code has repeated a film.", "lab_check": "Against hydroxyls' measured O 1s shifts in eight crystalline hydroxides and oxyhydroxides, r²SCAN's were 14% (0.16 eV) off on average, mostly too small, which passes our bar of 25%. LAK's and HSE06's were 12% off. In amorphous InGaZnO₄, ZnGa₂O₄ and ZnAl₂O₄, seven separations of O 1s from a metal's line, less the same in that metal's own oxide, were 92% (0.23 eV) off in r²SCAN, which misses that bar, though the sources themselves scatter by 0.1 to 0.3 eV. The shifts of metal–metal bonds in GaSe and InSe had the right sign and were 33% too small, but are too few for a test. No shift at a vacancy or a hydride was checked.", "series": "XPS shifts: added H atoms in amorphous In–Zn oxide (In:Zn = 1:3)", "cell": {"name": "cell 5, site 72", "atoms_with_no_defect": "In18 Zn54 O81", "side_Å": 12.4, "film's_density_g/cm³": 6.03}, "charge": "−1", "hydrogen_is": "H on metal", "atoms_within_4_Å_of_the_defect_or_described_below,_by_their_numbers_in_this_cell,_xyz_in_Å": "H 153: 0.00 0.00 0.00; Zn 50: -0.65 -0.49 1.41; Zn 71: 1.47 0.05 -0.81; O 103: 0.45 1.41 -1.95; O 72: -1.21 1.47 2.01; Zn 56: -1.54 1.64 -1.62; O 147: -1.99 -1.81 0.79; O 127: 0.69 -1.38 2.53; O 110: 2.93 -0.34 0.55; O 92: 1.61 -1.28 -2.21; Zn 67: -1.39 -2.57 -0.92; Zn 59: -0.48 3.02 0.94; O 142: 0.42 -3.17 -0.09; O 144: -3.26 0.66 -1.00; Zn 23: 1.30 -2.91 1.52; O 113: 1.45 3.20 0.40; Zn 53: 0.21 0.22 -3.57; Zn 58: -3.57 -0.77 0.28; In 3: 2.55 -0.49 2.65; Zn 37: 0.09 1.47 3.45; O 136: -1.51 3.44 -0.74; O 75: 2.05 1.46 2.92; Zn 28: 1.76 -3.08 -1.52; O 78: 3.26 1.39 -1.58; In 5: 1.96 2.99 -1.62", "about_this_form": ["This form came from a search for H on metal, which usually isn't the lowest at this charge: in r²SCAN a hydroxyl beside a metal–metal bond is often lower.", "The film doesn't go back once this defect is undone, so its changes include a lasting rearrangement."], "atoms": [{"line": "O 1s of atom 92", "is": "the most changed O within 4 Å", "neighbours_(and_how_many_O_each_metal_has)": "Zn at 1.91 Å (4 O), Zn at 1.93 Å (4 O), Zn at 1.93 Å (4 O), Zn at 2.46 Å (5 O)", "from_the_defect_Å": 3.02, "in_the_perfect_film": "Zn at 1.98 Å (4 O), Zn at 1.98 Å (4 O), Zn at 2.06 Å (4 O), Zn at 2.11 Å (4 O)", "moved_from_there_Å": 0.22, "initial-state_shift_in_r²SCAN_eV": -0.27, "of_which_the_change_from_the_perfect_film_eV": -0.83, "shift_with_the_hole_eV": {"r²SCAN": -0.27, "LAK": -0.29, "HSE06": -0.29}}, {"line": "Zn 2p of atom 50", "is": "the nearest metal to an H on metal", "neighbours": "O at 1.97, 1.98 and 2.12 Å; H at 1.63 Å; nearest metal Zn at 2.93 Å", "from_the_defect_Å": 1.63, "in_the_perfect_film": "O at 1.94, 1.96, 1.98 and 2.05 Å; nearest metal Zn at 2.94 Å", "moved_from_there_Å": 0.42, "initial-state_shift_in_r²SCAN_eV": 0.54, "of_which_the_change_from_the_perfect_film_eV": 0.74, "shift_with_the_hole_eV": {"r²SCAN": 0.34, "LAK": 0.31, "HSE06": 0.39}}], "other_atoms_within_4_Å": {"columns": "the atom (and its neighbours), its distance from the defect in Å, its initial-state shift in r²SCAN, and the change in that from the perfect film, in eV", "rows": ["Zn 71 (4 O and 1 H, was 4 O) 1.68 0.06 -0.11", "O 103 (InZn3, was Zn3) 2.45 -0.36 -0.11", "O 72 (Zn4) 2.77 0.63 0.43", "Zn 56 (4 O) 2.77 0.13 0.26", "O 147 (Zn4) 2.81 0.23 -0.01", "O 127 (InZn2) 2.97 0.13 0.37", "O 110 (InZn3) 3.00 0.26 -0.18", "Zn 67 (4 O) 3.06 0.25 0.01", "Zn 59 (4 O) 3.19 0.16 0.33", "O 142 (Zn4) 3.20 0.18 0.15", "O 144 (Zn4) 3.47 -0.03 -0.04", "Zn 23 (3 O, was 4 O) 3.53 0.77 0.47", "O 113 (InZn3) 3.54 0.08 -0.12", "Zn 53 (5 O, was 4 O) 3.59 0.31 -0.14", "Zn 58 (4 O) 3.66 0.02 0.00", "In 3 (4 O) 3.71 0.39 0.14", "Zn 37 (4 O) 3.75 0.11 0.42", "O 136 (InZn3) 3.83 0.52 0.10", "O 75 (InZn3) 3.85 0.20 0.25", "Zn 28 (4 O) 3.85 -0.16 -0.36", "O 78 (InZn3) 3.88 0.23 -0.69", "In 5 (5 O, was 4 O) 3.93 -0.04 -0.40"]}, "initial-state_shifts_in_r²SCAN_of_the_cell's_81_O": {"mean_change_from_the_perfect_film_of_the_12_within_4_Å_eV": -0.06, "greatest_eV": {"here": 0.63, "at_the_same_sites_in_the_perfect_film": 0.92}, "number_over_+0.8_eV": {"here": 0, "at_the_same_sites_in_the_perfect_film": 1}}, "rough_addition_to_the_shifts_beside_the_defect_if_it_were_alone,_with_no_background_or_free_carriers,_as_a_point_charge_in_the_film's_calculated_static_permittivity_eV": -0.2, "mean_seconds_for_one_hole_on_16_vCPUs,_with_the_last_two_starting_from_r²SCAN's_orbitals": {"the start in PBEsol": 148, "r²SCAN": 274, "LAK": 441, "HSE06": 1782}, "run_times": ["r²SCAN ground state, with core levels and field gradients, in VASP, 2 runs (153 to 154 atoms): 512 to 571 s each on 16 vCPUs (AMD EPYC).", "single points with a core hole in r²SCAN, then LAK, then HSE06, in VASP, 2 runs (154 atoms): 2,626 to 2,667 s each on 16 vCPUs (AMD EPYC, Intel Xeon).", "LAK ground state, with core levels and field gradients, in VASP (154 atoms): 707 s on 16 vCPUs (AMD EPYC).", "HSE06 ground state, with core levels and field gradients, in VASP (154 atoms): 2,113 s on 16 vCPUs (Intel Xeon)."]}